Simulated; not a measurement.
{"formula": "KBr", "space_group": "Fm-3m", "property": "the electronic and static permittivities, Born charges and optical vibrations at Γ", "method": {"name": "the dielectric response, starting from the crystal as relaxed in HSE06+D3", "program": "our DFT code", "run_in": "HSE06+D3", "as_run": ["Our DFT code calculated the response to a field and the vibrations at Γ by perturbation theory in HSE06+D3, for the relaxed crystal."], "by_quantity": ["birefringence: HSE06+D3, of the electrons alone, at long wavelengths; in size", "refractive index: HSE06+D3, of the electrons alone, at long wavelengths"], "in_general": "Perturbation theory gives the electronic permittivity and, except in most magnets, the Born charges. Where it can't take the ground state's functional, another stands in. Harmonic vibrations give the ions' part. Against measurements, r²SCAN's electronic permittivity was typically 5% off (HSE06's 2%), at worst 31% high or 66% low, and the top frequency 3%. Across 120 crystals, r²SCAN's static permittivity was typically 4% off below 20, and 21% above. Our DFT code gives the electrons' response and force constants. A repeat uses VASP. Our own scripts take slopes where runs give only forces or Berry phases, impose symmetry and sum rules, find the modes, and apply Gonze and Lee's formulas."}, "notes": ["Our DFT code calculated the response to a field and the vibrations at Γ by perturbation theory in HSE06+D3, for the relaxed crystal."], "values": {"electronic_permittivity": 2.48, "static_permittivity": 4.6, "refractive_index": 1.576, "birefringence": 0, "lowest_optical_vibration_at_Γ_in_cm⁻¹": 127, "highest_vibration_at_Γ_without_the_longitudinal_shift_in_cm⁻¹": 127, "highest_vibration_at_Γ_with_the_longitudinal_shift_in_cm⁻¹": 172}, "structure": {"cell": {"a": 6.484}, "sites": [["K", "4a", 0, 0, 0], ["Br", "4b", 0.5, 0.5, 0.5]], "relaxed_in": "HSE06+D3", "starting_structure": "a measured one from the Crystallography Open Database"}, "notes_on_the_results": {"notes": ["Electronic permittivity ε∞, with the ions held: 2.48. Well below the gap and above the vibrations, the mean gives a refractive index of 1.576.", "Born charges in e, as means over directions: K +1.11, Br −1.11.", "Static permittivity, with the ions free and the cell held: 4.59. The ions' part comes from the vibration at 127 cm⁻¹, whose kinetic energy is 67% K and 33% Br.", "Optical vibrations at Γ, without the longitudinal shift, in cm⁻¹: 127* (×3). Those marked * are infrared-active. With the field that a long polar wave brings, the highest frequency in any direction is 172 cm⁻¹."]}, "run_times": {"this_calculation": ["Our DFT code, HSE06+D3 DFPT Γ-point phonons with their ground state (2 atoms, 5×5×5 k-mesh): 13 s on 16 vCPUs (Intel Xeon).", "Our DFT code, HSE06 single point (2 atoms, 4×4×4 k-mesh): 11 s on 16 vCPUs (Intel Xeon).", "Our DFT code, HSE06 DFPT permittivity and Born charges with their ground state (2 atoms, 4×4×4 k-mesh, 4×4×4 k-mesh for the field's response in a reduced basis, 3×3×3 k-mesh for the exact exchange in that response): 19 s on 16 vCPUs (Intel Xeon).", "Together these used 11 vCPU-minutes."]}}